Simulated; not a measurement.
{"material": "amorphous SiO₂/largely crystalline HfO₂ with an oxide layer of 50% Cs and 50% Tl", "family": "dipole layers between amorphous silica and largely crystalline hafnia", "design": {"dopant": "Tl", "codopant": "Cs", "share": 50}, "added_cations_1e14_per_cm2": {"Cs": 3.63, "Tl": 3.63}, "method": "Learned potentials made this structure. NEP89 quenched the two films, and PET-MAD relaxed them, and then, with every mass set to 25 u, melted the middle of the stack at 5000 K, held it at 3200 K for 4.5 ps, cooled it to 1400 K in 9 ps and then to 100 K, and relaxed it. r²SCAN at 500 eV (PAW, Γ point, dipole correction) then relaxed it for up to 12 steps, towards 0.12 eV/Å. Atoms tagged 0 stayed where the potentials put them, and those tagged 2 moved as one body. The undoped stacks' and crystalline oxides' values were calculated beforehand in the DFT code, with the same PAW files. A threshold shift is the vacuum step of a blank, which is the same stack with a layer of HfO₂, less this stack's.", "check_against_measurements": "This method missed its check: for six elements, differences between mean shifts were 0.32 V off, where 0.25 was allowed and predicting no change gives 0.44. That supports a large change's direction, and not its size. The other quantities are unchecked. No measured shift was compared for Cs. No measured shift was compared for Tl.", "limits": "There is no silicon channel, gate metal or fixed charge, and the layer was put at the interface by hand. The potentials have no explicit long-range electrostatics. PET-MAD's energies favour large dipoles more than r²SCAN's do, so it probably exaggerates differences between layers. The slab's free faces can set its gap. The melt's height is fixed by an assumed volume for each oxide, which the added thickness mostly repeats.", "note": "This is one small glass. Its step scatters from glass to glass by 0.6 to 1.2 V, depending on the layer, so only the mean of many is a prediction. A state's shares are as the DFT code divides it among the atoms, and another division would give other shares.", "zero_of_the_shifts": "The blank only adds HfO₂ to HfO₂, which should shift nothing, yet its vacuum step lies 0.26 ± 0.05 V from that of the stack with no layer, for an unknown cause. So the zero of these shifts is unsure by about that much, and those from the blank were mostly more negative than the measured ones.", "threshold_shift_of_all_cells_V": {"mean": -1.722, "standard_error": 0.103, "cells": 122, "mean_from_the_stack_with_no_layer": -1.457}, "r2SCAN": {"vacuum_step_hafnia_less_silica_eV": 2.37, "slab_gap_eV": 1.55, "highest_filled_state_shares": {"O": 0.57, "Si": 0.0, "Hf": 0.03, "Tl": 0.36, "Cs": 0.03}, "lowest_empty_state_shares": {"O": 0.7, "Si": 0.29, "Hf": 0.0, "Tl": 0.01, "Cs": 0.01}, "threshold_shift_V": -3.167, "largest_force_left_eV_per_angstrom": 0.127, "dopants": {"Cs": {"effective_coordination_number": 3.74, "oxygen_bond_angstrom": 2.98, "share_of_its_oxygens_on_Si": 0.15, "share_of_its_oxygens_on_Hf": 0.85}, "Tl": {"effective_coordination_number": 2.58, "oxygen_bond_angstrom": 2.391, "share_of_its_oxygens_on_Si": 0.0, "share_of_its_oxygens_on_Hf": 1.0}}, "Si_O_Si_bridges": 48, "oxygens_on_one_Si": 0, "O_O_bonds": 0}, "structure_from_the_learned_potentials": {"cell_angstrom": [10.5, 10.5, 30.0], "elements": "O Si O O Si O O O Si O O O Si Si O O Si O O Si Si Si O O O O O O O Si Si O O Si O Si Si O Si O O O O O O O Si O O Si O Si O Si O Si O O O Si O O O Si O O Si Si O O O O O O Hf O O Hf O Hf O Hf O O Hf O O O O O O Hf O O Hf Hf O O Hf O Hf O O O O O O Hf Hf Hf O Hf O Hf Hf O Hf O O O O Hf O O O Hf Hf O O Hf O O O Hf O O Hf O O O Hf O O O O Tl Tl O Cs O Cs Tl Tl O Cs Cs", "tags": "111010011110011110000000011011011100110100001000111110100110100100001011222122221211212122112121111122112111112221121122112212211222121112221221111111111111", "positions_angstrom": [[0.676, 9.955, 15.994], [9.725, 9.461, 12.104], [5.969, 6.174, 9.23], [5.727, 4.44, 7.416], [4.116, 8.198, 11.759], [9.86, 3.636, 6.016], [4.069, 10.345, 7.755], [7.535, 7.877, 10.526], [0.706, 1.565, 11.947], [6.851, 3.915, 9.828], [5.628, 7.991, 12.43], [3.89, 1.062, 5.412], [5.192, 7.603, 6.2], [6.152, 1.187, 10.969], [0.956, 4.661, 10.049], [3.243, 5.72, 9.234], [1.638, 5.967, 9.314], [2.062, 2.992, 5.765], [9.553, 6.292, 6.174], [6.739, 4.906, 8.574], [4.602, 10.347, 6.21], [10.162, 10.208, 6.642], [0.714, 2.523, 7.953], [4.682, 3.587, 5.328], [3.867, 2.398, 7.671], [8.281, 8.97, 12.777], [2.235, 1.297, 12.41], [0.279, 1.008, 5.845], [8.937, 2.333, 9.304], [8.508, 8.654, 9.453], [3.622, 2.554, 6.051], [1.339, 7.222, 10.322], [4.85, 1.566, 11.897], [6.971, 8.711, 11.795], [6.201, 0.14, 6.377], [4.479, 6.776, 9.044], [1.315, 7.189, 11.941], [0.611, 1.409, 10.354], [4.22, 1.172, 8.697], [3.211, 0.975, 9.957], [7.399, 4.626, 5.44], [4.439, 8.884, 5.502], [8.222, 4.952, 7.887], [5.248, 6.187, 5.406], [5.691, 1.339, 9.416], [1.017, 6.368, 7.882], [5.783, 4.693, 5.824], [9.318, 7.638, 8.51], [0.58, 5.776, 12.365], [0.155, 4.476, 11.46], [3.66, 9.719, 11.955], [3.472, 0.758, 11.54], [10.182, 0.459, 12.581], [8.778, 4.847, 6.341], [6.507, 10.159, 11.285], [7.301, 9.563, 6.88], [8.658, 9.953, 6.101], [0.47, 3.128, 12.316], [2.904, 7.284, 12.412], [10.303, 7.266, 7.266], [7.414, 2.105, 11.429], [10.142, 0.188, 8.196], [4.367, 7.405, 7.571], [8.139, 3.169, 10.421], [7.586, 9.566, 8.483], [0.325, 8.695, 6.612], [10.347, 1.604, 8.964], [0.586, 2.57, 6.337], [9.06, 4.294, 11.157], [6.732, 8.081, 6.478], [9.474, 9.484, 10.494], [4.29, 7.906, 10.19], [8.757, 9.421, 22.657], [5.258, 6.698, 22.856], [1.758, 8.172, 24.242], [3.722, 8.279, 20.16], [3.5, 1.776, 24.666], [0.004, 0.336, 23.136], [5.251, 4.168, 22.66], [0.004, 5.584, 23.143], [1.796, 2.796, 18.734], [5.26, 8.171, 24.247], [6.947, 2.951, 20.318], [3.726, 5.812, 17.118], [7.006, 0.334, 23.143], [3.33, 5.396, 20.929], [7.003, 1.774, 24.671], [5.193, 5.748, 19.278], [0.008, 9.467, 24.609], [1.756, 6.697, 22.854], [0.014, 10.314, 21.028], [8.666, 3.869, 20.637], [1.754, 1.448, 22.85], [10.289, 7.23, 17.415], [8.752, 2.92, 24.247], [1.933, 9.531, 20.577], [1.136, 7.902, 19.763], [6.05, 3.96, 15.618], [8.744, 9.483, 20.397], [8.777, 5.065, 18.988], [1.752, 2.92, 24.244], [7.011, 9.467, 24.62], [0.023, 5.324, 21.059], [3.531, 0.2, 21.062], [3.507, 7.028, 24.666], [3.546, 2.838, 20.6], [1.843, 0.021, 18.827], [5.189, 3.994, 20.473], [0.738, 9.082, 17.678], [3.448, 1.66, 18.692], [0.004, 1.773, 24.667], [3.505, 5.585, 23.141], [8.756, 6.698, 22.855], [5.381, 4.808, 17.207], [1.728, 3.909, 20.461], [8.754, 1.451, 22.854], [10.376, 6.395, 19.28], [8.867, 7.505, 20.134], [3.51, 9.47, 24.618], [0.009, 7.025, 24.67], [3.406, 1.306, 16.755], [5.269, 9.65, 20.396], [5.263, 9.418, 22.661], [5.256, 1.447, 22.857], [7.034, 5.419, 21.048], [8.758, 8.171, 24.244], [7.005, 5.583, 23.144], [6.59, 8.442, 19.437], [10.364, 2.827, 20.55], [3.505, 0.334, 23.14], [6.995, 4.216, 24.621], [1.762, 9.419, 22.657], [9.421, 9.799, 18.549], [5.252, 2.922, 24.246], [4.931, 3.243, 18.448], [7.086, 0.021, 20.999], [3.23, 6.636, 19.047], [8.746, 4.17, 22.663], [7.009, 7.024, 24.672], [1.752, 4.169, 22.66], [7.143, 6.546, 19.333], [10.497, 4.216, 24.617], [3.5, 4.219, 24.618], [2.538, 8.039, 17.556], [0.414, 8.416, 12.487], [4.172, 9.516, 16.539], [10.232, 1.825, 18.41], [1.618, 5.374, 18.941], [8.013, 8.541, 16.081], [6.907, 6.14, 17.376], [6.84, 1.462, 17.124], [1.436, 1.67, 15.626], [1.872, 6.404, 15.831], [4.938, 0.217, 18.797], [5.194, 4.446, 13.14], [9.023, 4.614, 15.996]]}, "structure_after_r2SCAN": {"cell_angstrom": [10.5, 10.5, 30.0], "elements": "O Si O O Si O O O Si O O O Si Si O O Si O O Si Si Si O O O O O O O Si Si O O Si O Si Si O Si O O O O O O O Si O O Si O Si O Si O Si O O O Si O O O Si O O Si Si O O O O O O Hf O O Hf O Hf O Hf O O Hf O O O O O O Hf O O Hf Hf O O Hf O Hf O O O O O O Hf Hf Hf O Hf O Hf Hf O Hf O O O O Hf O O O Hf Hf O O Hf O O O Hf O O Hf O O O Hf O O O O Tl Tl O Cs O Cs Tl Tl O Cs Cs", "tags": "111010011110011110000000011011011100110100001000111110100110100100001011222122221211212122112121111122112111112221121122112212211222121112221221111111111111", "positions_angstrom": [[0.227, 10.194, 16.203], [9.707, 9.461, 12.112], [5.98, 6.19, 9.186], [5.727, 4.44, 7.416], [4.113, 8.17, 11.775], [9.86, 3.636, 6.016], [4.069, 10.345, 7.755], [7.529, 7.862, 10.521], [0.702, 1.555, 11.953], [6.858, 3.902, 9.802], [5.621, 8.007, 12.435], [3.89, 1.062, 5.412], [5.192, 7.603, 6.2], [6.146, 1.176, 10.966], [0.948, 4.663, 10.033], [3.239, 5.721, 9.199], [1.636, 5.973, 9.33], [2.062, 2.992, 5.765], [9.553, 6.292, 6.174], [6.739, 4.906, 8.574], [4.602, 10.347, 6.21], [10.162, 10.208, 6.642], [0.714, 2.523, 7.953], [4.682, 3.587, 5.328], [3.867, 2.398, 7.671], [8.263, 8.982, 12.764], [2.229, 1.267, 12.397], [0.279, 1.008, 5.845], [8.939, 2.345, 9.268], [8.502, 8.647, 9.471], [3.622, 2.554, 6.051], [1.337, 7.222, 10.329], [4.843, 1.53, 11.888], [6.958, 8.704, 11.795], [6.201, 0.14, 6.377], [4.479, 6.776, 9.044], [1.309, 7.189, 11.961], [0.603, 1.405, 10.349], [4.22, 1.172, 8.697], [3.202, 0.978, 9.938], [7.399, 4.626, 5.44], [4.439, 8.884, 5.502], [8.222, 4.952, 7.887], [5.248, 6.187, 5.406], [5.685, 1.353, 9.4], [1.017, 6.368, 7.882], [5.783, 4.693, 5.824], [9.318, 7.638, 8.51], [0.572, 5.773, 12.353], [0.157, 4.475, 11.458], [3.631, 9.69, 11.906], [3.464, 0.734, 11.527], [10.159, 0.463, 12.56], [8.778, 4.847, 6.341], [6.499, 10.136, 11.218], [7.301, 9.563, 6.88], [8.658, 9.953, 6.101], [0.507, 3.128, 12.288], [2.896, 7.268, 12.406], [10.303, 7.266, 7.266], [7.433, 2.062, 11.389], [10.142, 0.188, 8.196], [4.367, 7.405, 7.571], [8.137, 3.158, 10.418], [7.586, 9.566, 8.483], [0.325, 8.695, 6.612], [10.347, 1.604, 8.964], [0.586, 2.57, 6.337], [9.069, 4.274, 11.139], [6.732, 8.081, 6.478], [9.473, 9.477, 10.489], [4.298, 7.882, 10.195], [8.36, 9.84, 22.937], [4.86, 7.117, 23.137], [1.361, 8.591, 24.522], [3.289, 8.71, 20.453], [3.102, 2.195, 24.946], [-0.393, 0.754, 23.416], [4.853, 4.587, 22.94], [-0.393, 6.003, 23.423], [1.454, 3.327, 18.998], [4.862, 8.59, 24.527], [6.57, 3.404, 20.54], [3.323, 6.221, 17.333], [6.608, 0.753, 23.424], [2.96, 5.818, 21.201], [6.606, 2.192, 24.951], [4.801, 6.179, 19.537], [-0.39, 9.886, 24.89], [1.358, 7.116, 23.134], [-0.388, 10.774, 21.303], [8.281, 4.329, 20.916], [1.357, 1.867, 23.13], [9.934, 7.653, 17.68], [8.354, 3.339, 24.527], [1.524, 10.0, 20.863], [0.686, 8.413, 19.995], [5.709, 4.338, 15.987], [8.355, 9.936, 20.701], [8.384, 5.524, 19.252], [1.354, 3.339, 24.524], [6.613, 9.886, 24.9], [-0.377, 5.753, 21.326], [3.13, 0.64, 21.331], [3.11, 7.447, 24.946], [3.161, 3.263, 20.871], [1.423, 0.495, 19.086], [4.795, 4.431, 20.764], [0.319, 9.51, 17.994], [3.038, 2.139, 18.935], [-0.393, 2.192, 24.947], [3.108, 6.004, 23.421], [8.359, 7.117, 23.136], [5.015, 5.286, 17.505], [1.358, 4.372, 20.754], [8.357, 1.87, 23.134], [9.981, 6.843, 19.572], [8.46, 7.961, 20.401], [3.112, 9.889, 24.898], [-0.389, 7.444, 24.951], [2.888, 1.804, 16.951], [4.845, 10.08, 20.689], [4.865, 9.837, 22.941], [4.858, 1.866, 23.137], [6.628, 5.857, 21.317], [8.361, 8.59, 24.524], [6.607, 6.002, 23.425], [6.135, 8.868, 19.71], [9.949, 3.267, 20.728], [3.107, 0.753, 23.42], [6.598, 4.635, 24.901], [1.364, 9.838, 22.937], [9.007, 10.246, 18.822], [4.854, 3.341, 24.526], [4.513, 3.688, 18.707], [6.676, 0.457, 21.249], [2.86, 7.077, 19.316], [8.349, 4.589, 22.943], [6.612, 7.443, 24.952], [1.355, 4.588, 22.94], [6.751, 7.002, 19.617], [10.1, 4.635, 24.897], [3.103, 4.638, 24.898], [2.186, 8.518, 17.828], [0.404, 8.423, 12.474], [3.824, 10.052, 16.828], [9.972, 2.32, 18.601], [1.245, 5.863, 19.255], [7.646, 9.024, 16.377], [6.521, 6.646, 17.642], [6.617, 1.916, 17.846], [0.825, 1.823, 15.751], [1.574, 7.107, 16.02], [4.465, 0.612, 19.031], [3.684, 3.519, 14.483], [8.576, 5.145, 16.238]]}, "run_times": ["melt and quench of 2 cells with the learned potential PET-MAD, 64 runs (156 atoms): 1,880 to 4,487 s each on 4 vCPUs (AMD EPYC, Intel Xeon).", "r²SCAN relaxation, 124 runs (156 atoms): 123 to 1,184 s each on 16 vCPUs (AMD EPYC, Intel Xeon).", "HSE06 single point, 4 runs (156 atoms): 455 to 1,571 s each on 16 vCPUs (AMD EPYC, Intel Xeon)."]}